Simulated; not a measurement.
{"film": "CoSi", "face": "CoSi(100)", "precursor": "Co(tmeda)Cl2", "co_reactants": ["SiH3Cl"], "abbreviations": {"tmeda": "tetramethylethylenediamine, C6H16N2"}, "about": "A calculated cycle of thermal atomic layer deposition (ALD), in growth on one face of the film itself, so it says nothing of nucleation on another material. Its values are calculated, and use a measurement only where they say so. The precursor and the process may never have been tried, and volatility wasn't calculated. * marks an adsorbed species, (g) a gas and (s) a solid. Formulas show which atoms are joined, and no multiple bonds.", "caveat": "In rev-vdW-DF2's tests of this slab with Cl, CO and an adatom, a finer k-mesh than the energies' moved an energy of adsorption by up to 0.008 eV (0.5%), a wider cell (where the site was the same) by 0.005 eV (0.3%), and more held layers by 0.01 eV (0.7%), where the percentages are of those energies' mean size. The clean slab has no moment in rev-vdW-DF2, but r²SCAN+rVV10 has a magnetic state that is 20 meV an atom lower, which isn't used.", "series": ["Thermal ALD on CoSi(100) with SiH3Cl, in which the metal's precursor changes", "Thermal ALD on CoSi(100) from Co(tmeda)Cl2, in which the co-reactant changes", "Thermal ALD from Co(tmeda)Cl2 and SiH3Cl, in which the film or its face changes"], "conditions": "Co(tmeda)Cl2 at 10 Pa for 2 s, then SiH3Cl at 100 Pa for 10 s, each followed by 5 s in vacuum.", "method": {"slab": "The slab was cut from the crystal at rev-vdW-DF2's lattice (a = 4.419 Å), and is 7.5 Å thick, with its lowest 50% of atoms held and Co and Si outermost. In rev-vdW-DF2 it had the lowest surface energy, by only 1 to 3%, of 29 endings of 6 low-index faces that aren't polar, each in its smallest cell, at chemical potentials midway between those of the film's equilibria with its two neighbouring solids.", "dft": "Plane-wave PAW DFT in our DFT code. Each adsorbed fragment and each step was calculated alone on a slab about 11 to 14 Å wide. Learned potentials proposed poses and paths, and rev-vdW-DF2 gave the structures and the adsorbates' harmonic vibrations. r²SCAN+rVV10, optB88-vdW and RPBE are single points on those. optB88-vdW is close kin to rev-vdW-DF2, so their agreement shows little. RPBE has no dispersion, and can leave a molecule unbound on those structures, which acts as a false barrier to its landing, so its kinetics means little for bulky precursors. r²SCAN+rVV10 would make this slab a magnet, so for states with a moment it ran without spin, and rev-vdW-DF2's change with spin was added. ", "network": "The steps were listed by rule: the loss of each ligand, the scissions of small fragments, chosen transfers of H and of ligands, and the ways to volatile products. A step outside that list may be faster. A metal complex or silane that any of our cycles doses is taken only in the pose in which it lands, even where a step makes it on the face. Some have a form that is lower by 0.2 to about 2 eV, so such a step can be far too slow. A larger ligand breaks down only by the one or two routes that a rough search with the learned potential PET-MAD found easiest, and takes H in one order. That choice matters: for one Ru precursor, adding other cycles' carbon fragments cut the growth 7 to 600 times, and the precursor's own deposition thousands of times.", "rates": "Harmonic transition-state theory, on the adsorbates' own modes less a saddle's lowest, with those under 50 cm⁻¹ raised to that, and ideal gases with their full entropy. There's no tunnelling, and equivalent paths count once. Diffusion and a molecule's landing in its adsorbed state are assumed to have no barrier. An atom joins or leaves a solid, with no barrier, as a bare adatom. On a flat face a lone one usually lies well above the solid, so the last ligand may leave more easily at a real step or island. A metal atom can also do so with one of the face's O, as at a kink, and in a further run with one halogen. Either can give etching, which may or may not be real. Where DFT's layers of a compound film's own elements, or of Al or Zn, gather into islands, atoms also pass straight between those and the solids, which can speed etching as well as growth, though a step's values are a lone adatom's. Other atoms first have to leave theirs.", "simulation": "Our own mean-field rate equations, with 15 sites a nm² and nothing fitted to measurements, ran from the clean face for up to 100 cycles. Residues can go on building up for thousands, so even a growth that isn't marked as still changing may later fall, or stop. By-products never return, one with a metal, Si or B but no C or H leaves no faster than its vapour pressure in that functional allows (where it isn't also a reactant, and the calculated solids and 100 Pa of O2 can make it up; RPBE's is often many powers of ten above the others', and can give false etching), and the face keeps its structure. In a cycle, residues stay on top and block the face, and a solid that their chemical potentials favour is only noted. The precursor was also run by itself, on the steps that all its cycles on this face share, and once more with its metal's carbides, nitrides, oxides and phosphides free to grow and one atomic layer of the film within reach. Any carbon of its own can also become graphite, with no barrier, in a third such run, and in no other. In those three its own O, and its N except on a nitride, are crowded as its other fragments are. No other solid has a surface of its own, so the model can miss the growth of an oxide that ends a real window. The cycles ended sooner only where they repeated exactly, or were very slow to integrate. Any others are marked as still changing if their deposit varied by over 5% plus 0.005 atoms a nm² in the last 30, unless they swing. A swing's mean can depend on the time steps. The metal and each calculated compound of the film's two elements can grow, with no barrier to nucleation or to mixing, though a bare metal atom reaches a compound only through its pure solid, and one atomic layer of the earlier film can react in each cycle, or in the whole of a reactant's run by itself. Many windows rest on that depth. Si or B that nothing takes up stays adsorbed, so its dose limits itself by assumption. Bare foreign adatoms that are under 1e-20 a site name no solid, unless the face also holds islands of them, or bare carbon chains.", "crowding": "A fragment's binding weakens as in DFT's layers of it, or of one with the same two or more atoms other than H, and steeply beyond the densest, which a small cell can make too sharp for a large ligand. Any other, and NH3, is raised by the layer's spreading pressure times its van der Waals footprint, and if it's volatile by at most its binding. Any attraction in DFT's layers is left out, unless single atoms gather into islands. A gas with a calculated vapour pressure counts as volatile above 1e-4 Pa, a sharp switch that can itself start or stop the growth. Only this cycle's own layers lend their curves, so another cycle on this face may crowd the same fragment differently. A molecule that may lie on top of the layer takes almost no room, so one that evaporates slowly can pile up past a layer. A metal complex's saddle is raised as its reactants are, and any other by the mean of its two sides. There are no hydrogen bonds between unlike species, so NH3 and H2O are hindered too much. In 5678 of our rev-vdW-DF2 calculations of a fragment or a saddle in a layer of another, made after this rule was chosen, the mean rise was 0.52 eV, and 0.80 eV by this rule, whose mean error was 0.50 eV (77% of the rises' mean size). 40% of those layers were of O, CO, Cl or F, and 75% on pure metals. A full layer can jam, since a step's products need their whole size in it, which can give a false lack of growth. Growth can be very sensitive to those sizes: making one residue 7% smaller cut one cycle's a hundredfold, and giving fragments that differ only in H their own sizes, in place of one, moved some onsets by over 200 K, in several functionals alike. The model also assumes that H crowds only H, that bare metal atoms crowd only each other, that a co-reactant's own O, N, halogen, Si, B, Al or Zn species crowd only each other (but for O beside a halide or oxide precursor), and that all the rest crowd each other. In DFT's layers those groups do crowd each other. The assumption stands in for a real layer's defects and for reactions on top of it, so the groups' amounts can add up to more than a real face holds. One further run has a single group. Where a layer was calculated in two cells, and its lone fragment binds more strongly in the wider one than in the narrower, that gain is left out, as is any smaller repulsion."}, "checks_against_measurements": ["This model missed our pass mark against published processes (70% of each outcome right, and temperatures within 50 K, better than guessing their median and 75% in order). So did an earlier version, whose cases guided its changes. It ran at its own doses, on flat faces, and is fitted to no case, but wasn't built blind to any. Growth counted, self-limited or not, at any temperature that the paper tried, unless one foreign solid stayed favoured. The figures are rev-vdW-DF2's. Its new cases are too few for a pass. Of 6 processes that grew the metal, it grew it in 3, but all of those are just old cases with one more dose. In 6 that grew an oxide or a nitride, it grew no metal, but nothing else either. For 7 precursors, its temperatures of decomposition were a mean 219 K from the published ones (42% of the absolute temperature; +162 K with its sign), or 120 K (23%; +40 K) if their carbon can become graphite, against 85 K for guessing their median. Many of the published ones are only upper bounds, and one is disputed. On the old cases, which are no test of the changes, it grew the metal in 19 of the 24 that did (RPBE in 4, and rev-vdW-DF2 in 2 if every adsorbate crowds every other), and wrongly in 3 of the 11 that didn't. It was off by 78 K (16%; +58 K) in 18 lowest reported temperatures of growth, against 47 K for guessing, and by 267 K (50%; +255 K) in 8 of decomposition, or 126 K (24%; +37 K) with graphite, against 86 K. Temperatures outside 50 to 650 °C count as those ends, and without graphite 9 of the 15 precursors didn't decompose below 650 °C. Most of the processes that grew the metal burn the ligands of Ru, Rh or Ir, and none confirms the model's growth from a chloride, or of a silicide or an aluminide.", "Against the tabulated enthalpies of 26 whole reactions of 12 precursors (halides, carbonyls and RuO₄), for each molecule of precursor, the mean absolute error was 1.57 eV (47% of the mean size) in rev-vdW-DF2, 1.59 (47%) in r²SCAN+rVV10, 1.94 (57%) in optB88-vdW and 1.76 (52%) in RPBE. Every one was too far uphill in every method, so the methods' spread doesn't show this error. VASP repeated three of them in all but RPBE, and was a further 0.05 to 0.36 eV uphill (2% to 13% of the error). In rev-vdW-DF2, 93 differences between them of over 0.3 eV (5.1 on average) were 15% off, and 95% had the right sign. So rev-vdW-DF2 missed our pass mark (0.5 eV and 15%). For 3 that burn two precursors' ligands, the mean absolute error was 5.53 eV (8.9% of the mean size) in rev-vdW-DF2, 4.46 (7.1%) in r²SCAN+rVV10, 5.67 (9.1%) in optB88-vdW and 4.88 (7.8%) in RPBE. So rev-vdW-DF2 missed our pass mark (the same).", "Against 15 barriers of small molecules on Ru, Rh, Ir and NiAl, derived from measurements (three are those of functionals that match molecular beams, one of them RPBE), the mean absolute error was 0.41 eV (46% of the mean size) in rev-vdW-DF2, 0.50 (55%) in r²SCAN+rVV10, 0.35 (39%) in optB88-vdW and 0.16 (18%) in RPBE. On average rev-vdW-DF2 put the 7 from the gas 0.56 eV (77%) too low, the 5 splittings on the surface 0.29 eV (31%) too low and the 3 recombinations 0.28 eV (22%) too high. In rev-vdW-DF2, 29 differences between them of over 0.2 eV (0.87 on average) were 58% off, and 86% had the right sign. So rev-vdW-DF2 missed our pass mark (0.2 eV and 25%, with differences under 50% off and 85% right in sign). RPBE met it. Trends between faces are barely tested. No measured case had a halogen, a precursor or a large ligand, or was on Mo or a silicide.", "Against 9 binding energies of H, O and small molecules on Ru, Rh and Ir, derived from measurements, the mean absolute error was 0.33 eV (29% of the mean size) in rev-vdW-DF2, 0.49 (43%) in r²SCAN+rVV10, 0.33 (29%) in optB88-vdW and 0.29 (25%) in RPBE. In rev-vdW-DF2, all of them were too strong. RPBE's error is mostly that of NH₃ and two alkanes, which it binds too weakly or not at all. In rev-vdW-DF2, 7 differences between them of over 0.2 eV (0.61 on average) were 25% off, and 100% had the right sign. So rev-vdW-DF2 missed our pass mark (0.2 eV and 25%, with differences under 50% off and 85% right in sign). Trends between faces are barely tested. No measured case had a halogen, a precursor or a large ligand, or was on Mo or a compound."], "this_network": {"fragments": 80, "steps": {"with a saddle": 115, "with no saddle on their lowest proposed path": 2, "with an estimated top": 2, "dropped, since a fragment of theirs falls apart by itself": 1}, "layers": 18}, "how_steps_are_given": "Each functional's list is the reaction energy and the barrier (electronic, in eV), and log10 of the rate constant per second at 200, 300 and 400 °C. All are for the bare face, and count from reactants that lie apart, so crowding changes them. A rate is the constant times each reactant's coverage, and a landing's is for one site at its dose's pressure. The bonds and the prefactor are rev-vdW-DF2's, and the prefactor goes with the electronic barrier at 300 °C. The lists of fastest steps rank only scissions, chosen transfers and desorption, and not additions or most other reverse steps, which may be faster.", "cycle": {"simulation": "rev-vdW-DF2's at 275 °C", "outcome": "self-limited growth, off the film's composition, with solid C favoured; a dose converts or removes nearly all of the main solid within reach, so the amounts may depend on that assumed depth", "its last cycle's balance for each Co atom, to two figures, without traces but with side reactions, which an endless supply of gas can make huge": "Co(tmeda)Cl2(g) + 4.8 SiH3Cl(g) → CoSi2(s) + 0.97 tmeda(g) + 1.2 SiHCl3(g) + 1.6 SiCl2(g) + 0.067 HCN(g) + 6.7 H2(g)", "route": "One closed route along that cycle's net flows, for one unit of CoSi2. Others run beside it, so its net reaction needn't be the balance.", "net": {"reaction": "Co(tmeda)Cl2(g) + 4 SiH3Cl(g) → CoSi2(s) + tmeda(g) + 2 SiHCl3(g) + 5 H2(g)", "electronic energy, and free energy at 200, 300 and 400 °C with each gas at 1 bar, in eV": {"rev-vdW-DF2": [-3.01, -4.56, -4.83, -5.11], "r²SCAN+rVV10": [-2.06, -3.6, -3.87, -4.15], "optB88-vdW": [-2.43, -3.97, -4.24, -4.52], "RPBE": [-2.31, -3.86, -4.13, -4.41]}, "agreement": "The functionals agree on the sign at 300 °C, where they differ by up to 0.96 eV, or 22% of its mean size.", "by_other_methods": {"about": "Enthalpy at 298 K, partly from measurement. The gases and the solid's free atoms are in each method, in Gaussians, with rev-vdW-DF2's vibrations. The atoms condense by their elements' measured enthalpies of sublimation (CRC Handbook, 2000), and a compound forms from its elements in rev-vdW-DF2. It has no spin–orbit coupling, whose lowering of a heavy atom would put deposition further downhill. No rate or simulation uses it. Against the tabulated enthalpies of 12 reductions of gaseous halides and oxides by H₂, the mean absolute error was 0.46 eV (20% of the mean size) in ωB97M-V, 0.55 (23%) in ωB97M(2) and 0.35 (15%) in CCSD(T). So ωB97M-V missed our pass mark (0.5 eV and 15%). On the 26 reactions by which the slabs' methods were checked, the mean absolute error was 0.72 eV (21% of the mean size) in ωB97M-V, 0.85 (25%) in ωB97M(2) and 0.32 (9.4%) in CCSD(T). On the 3 that burn ligands, the mean absolute error was 1.68 eV (2.7% of the mean size) in ωB97M-V, 1.68 (2.7%) in ωB97M(2) and 0.32 (2.1%) in CCSD(T) (on the 1 that gave a value). No scored case had Rh or Ir. The double hybrid ωB97M(2) can break down on Ni and Co complexes: it gives 4.0 eV for Ni(CO)4 → Ni + 4 CO, over twice CCSD(T)'s 1.9. No scored case had Co.", "enthalpy_at_25_°C_eV": {"ωB97M-V": -2.23, "ωB97M(2)": -2.03}}}, "doses": [{"dose": "Co(tmeda)Cl2", "sum": "Co(tmeda)Cl2(g) + 5/3 Si* → CoSi(s) + tmeda(g) + 2/3 SiCl3*", "steps": [{"step": "Co(tmeda)Cl2(g) → Co(tmeda)Cl2*", "rev-vdW-DF2": [-3.72, 0.0, 3.7, 3.7, 3.6], "r²SCAN+rVV10": [-3.18, 0.0, 3.7, 3.7, 3.6], "optB88-vdW": [-3.66, 0.0, 3.7, 3.7, 3.6], "RPBE": [-1.14, 0.0, 3.7, 3.7, 3.6]}, {"step": "Co(tmeda)Cl2* → CoCl2* + tmeda*", "note": "Its lowest proposed path only rose, with no saddle, so the barrier is a lower bound for that path.", "rev-vdW-DF2": [-0.19, 0.11, 12.3, 12.5, 12.6], "r²SCAN+rVV10": [-0.17, 0.16, 11.8, 12.0, 12.2], "optB88-vdW": [-0.14, 0.1, 12.5, 12.6, 12.7], "RPBE": [-0.18, 0.0, 13.0, 13.1, 13.1], "log10_prefactor": 13.5}, {"step": "tmeda* → tmeda(g)", "rev-vdW-DF2": [2.02, 2.02, -0.6, 2.9, 5.3], "r²SCAN+rVV10": [2.29, 2.29, -3.5, 0.5, 3.3], "optB88-vdW": [2.11, 2.11, -1.5, 2.1, 4.7], "RPBE": [0.14, 0.14, 13.0, 13.1, 13.1], "log10_prefactor": 20.7}, {"step": "CoCl2* → CoCl* + Cl*", "rev-vdW-DF2": [0.65, 6.1, 7.3, 8.1], "r²SCAN+rVV10": [0.59, 0.76, 4.9, 6.3, 7.3], "optB88-vdW": [0.45, 0.64, 6.2, 7.4, 8.2], "RPBE": [0.29, 0.5, 7.6, 8.5, 9.2], "bonds_at_the_saddle": "Co–Cl 3.15 Å", "log10_prefactor": 13.0}, {"step": "CoCl* → Co* + Cl*", "rev-vdW-DF2": [0.78, 0.8, 4.3, 5.8, 6.8], "r²SCAN+rVV10": [0.9, 0.92, 3.1, 4.7, 5.9], "optB88-vdW": [0.78, 0.79, 4.4, 5.8, 6.9], "RPBE": [0.73, 0.74, 4.9, 6.3, 7.2], "bonds_at_the_saddle": "Co–Cl 3.19 Å", "log10_prefactor": 12.8}, {"step": "Co* → Co(s)", "note": "r²SCAN+rVV10's energy is left out, since the adatom's borrowed change with spin wouldn't cancel against the solid's own. That functional's simulation still uses it.", "reaction_energy_eV": {"rev-vdW-DF2": -1.12, "optB88-vdW": -1.08, "RPBE": -0.96}}, {"step": "1/2 Co(s) + Si* → 1/2 CoSi2(s)", "times": "2", "reaction_energy_eV": {"rev-vdW-DF2": -0.59, "r²SCAN+rVV10": -0.55, "optB88-vdW": -0.58, "RPBE": -0.57}}, {"step": "CoSi2(s) → CoSi(s) + Si*", "reaction_energy_eV": {"rev-vdW-DF2": 0.09, "r²SCAN+rVV10": 0.16, "optB88-vdW": 0.17, "RPBE": 0.09}}, {"step": "Cl* + Si* → SiCl*", "times": "2/3", "rev-vdW-DF2": [-0.03, 0.06, 11.9, 12.1, 12.1], "r²SCAN+rVV10": [0.03, 0.13, 11.2, 11.4, 11.6], "optB88-vdW": [-0.04, 0.05, 12.0, 12.1, 12.2], "RPBE": [0.03, 0.12, 11.3, 11.5, 11.7], "bonds_at_the_saddle": "Si–Cl 3.07 Å", "log10_prefactor": 12.6}, {"step": "SiCl* + Cl* → SiCl2*", "times": "2/3", "rev-vdW-DF2": [0.06, 0.29, 9.2, 9.8, 10.2], "r²SCAN+rVV10": [-0.01, 0.22, 10.1, 10.5, 10.8], "optB88-vdW": [0.06, 0.28, 9.3, 9.9, 10.2], "RPBE": [0.01, 0.2, 10.2, 10.6, 10.9], "bonds_at_the_saddle": "Cl–Si 3.58 Å", "log10_prefactor": 12.4}, {"step": "SiCl2* + Cl* → SiCl3*", "times": "2/3", "rev-vdW-DF2": [-0.05, 0.07, 12.1, 12.2, 12.3], "r²SCAN+rVV10": [0.08, 0.17, 11.0, 11.3, 11.5], "optB88-vdW": [-0.19, 0.0, 13.0, 13.1, 13.1], "RPBE": [-0.22, 0.0, 13.0, 13.1, 13.1], "bonds_at_the_saddle": "Cl–Si 2.69 Å", "log10_prefactor": 12.8}]}, {"dose": "SiH3Cl", "sum": "CoSi(s) + 2/3 SiCl3* + 4 SiH3Cl(g) → CoSi2(s) + 2 SiHCl3(g) + 5 H2(g) + 5/3 Si*", "steps": [{"step": "SiH3Cl(g) → SiH3Cl*", "times": "4", "rev-vdW-DF2": [-1.57, 0.0, 5.0, 5.0, 4.9], "r²SCAN+rVV10": [-1.78, 0.0, 5.0, 5.0, 4.9], "optB88-vdW": [-1.49, 0.0, 5.0, 5.0, 4.9], "RPBE": [-0.74, 0.0, 5.0, 5.0, 4.9]}, {"step": "SiH3Cl* → SiH2Cl* + H*, with no saddle by assumption", "times": "4", "note": "Many starts of SiH3Cl* fell apart as they relaxed on the learned potential PET-MAD, so the simulation lets it split and rejoin with no saddle, beside any path that has one. DFT didn't test that.", "reaction_energy_eV": {"rev-vdW-DF2": -0.18, "r²SCAN+rVV10": -0.25, "optB88-vdW": -0.03, "RPBE": -0.08}}, {"step": "SiH2Cl* → SiHCl* + H*", "times": "4", "rev-vdW-DF2": [0.26, 0.26, 10.8, 11.3, 11.7], "r²SCAN+rVV10": [0.28, 0.28, 10.5, 11.1, 11.5], "optB88-vdW": [0.25, 0.25, 10.8, 11.4, 11.7], "RPBE": [0.22, 0.22, 11.2, 11.6, 12.0], "bonds_at_the_saddle": "Si–H 2.37 Å", "log10_prefactor": 13.6}, {"step": "SiHCl* → SiCl* + H*", "times": "4", "rev-vdW-DF2": [0.07, 0.26, 10.9, 11.3, 11.6], "r²SCAN+rVV10": [0.17, 0.22, 11.2, 11.6, 11.9], "optB88-vdW": [0.08, 0.28, 10.7, 11.2, 11.5], "RPBE": [0.1, 0.15, 12.0, 12.3, 12.5], "bonds_at_the_saddle": "Si–H 2.40 Å", "log10_prefactor": 13.6}, {"step": "SiCl* → Cl* + Si*", "times": "8/3", "rev-vdW-DF2": [0.03, 0.09, 11.6, 11.8, 11.9], "r²SCAN+rVV10": [-0.03, 0.1, 11.5, 11.7, 11.8], "optB88-vdW": [0.04, 0.09, 11.7, 11.8, 11.9], "RPBE": [-0.03, 0.09, 11.7, 11.8, 11.9], "bonds_at_the_saddle": "Si–Cl 3.07 Å", "log10_prefactor": 12.6}, {"step": "SiCl* + Cl* → SiCl2*", "times": "4/3", "values": "as above"}, {"step": "SiCl2* + Cl* → SiCl3*", "times": "4/3", "values": "as above"}, {"step": "SiCl3* + H* → SiHCl3*", "times": "2", "note": "In DFT further bonds parted beyond its top.", "rev-vdW-DF2": [7.7, 8.7, 9.3], "r²SCAN+rVV10": [0.49, 0.49, 7.4, 8.4, 9.2], "optB88-vdW": [0.45, 0.6, 6.5, 7.6, 8.4], "RPBE": [0.65, 0.68, 5.5, 6.8, 7.7], "bonds_at_the_saddle": "Si–H 2.49 Å", "log10_prefactor": 12.8}, {"step": "SiHCl3* → SiHCl3(g)", "times": "2", "rev-vdW-DF2": [4.6, 6.6, 8.0], "r²SCAN+rVV10": [1.27, 1.27, 3.8, 6.0, 7.5], "optB88-vdW": [1.19, 1.19, 4.6, 6.6, 8.0], "RPBE": [-0.01, 0.0, 13.0, 13.1, 13.1], "log10_prefactor": 17.1}, {"step": "CoSi(s) + Si* → CoSi2(s)", "reaction_energy_eV": {"rev-vdW-DF2": -0.09, "r²SCAN+rVV10": -0.16, "optB88-vdW": -0.17, "RPBE": -0.09}}, {"step": "2 H* → H2*", "times": "5", "rev-vdW-DF2": [-0.21, 0.22, 11.6, 12.0, 12.3], "r²SCAN+rVV10": [-0.26, 0.16, 12.2, 12.5, 12.7], "optB88-vdW": [-0.2, 0.26, 11.1, 11.6, 11.9], "RPBE": [-0.21, 0.26, 11.1, 11.6, 11.9], "bonds_at_the_saddle": "H–H 1.97 Å", "log10_prefactor": 13.9}, {"step": "H2* → H2(g)", "times": "5", "rev-vdW-DF2": [0.66, 0.66, 8.5, 9.6, 10.3], "r²SCAN+rVV10": [0.83, 0.83, 6.6, 8.0, 9.0], "optB88-vdW": [0.59, 0.59, 9.2, 10.2, 10.8], "RPBE": [0.44, 0.44, 10.8, 11.5, 11.9], "log10_prefactor": 15.3}]}]}, "competing_reactions": {"fastest_steps_of_each_reactant_and_ligand": {"Co(tmeda)Cl2*": [{"step": "Co(tmeda)Cl2* → CoCl2* + tmeda*", "values": "as above"}, {"step": "Co(tmeda)Cl2* → Co(tmeda)Cl* + Cl*", "rev-vdW-DF2": [0.22, 0.22, 11.0, 11.5, 11.7], "r²SCAN+rVV10": [0.25, 0.25, 10.7, 11.2, 11.4], "optB88-vdW": [0.26, 0.26, 10.6, 11.2, 11.6], "RPBE": [0.07, 0.13, 11.3, 11.6, 11.7], "bonds_at_the_saddle": "Co–Cl 3.27 Å", "log10_prefactor": 13.4}, {"step": "Co(tmeda)Cl2* + Si* → Co(tmeda)Cl* + SiCl*", "rev-vdW-DF2": [0.19, 0.37, 8.8, 9.5, 10.0], "r²SCAN+rVV10": [0.28, 0.43, 8.2, 9.0, 9.6], "optB88-vdW": [0.22, 0.37, 8.8, 9.5, 10.0], "RPBE": [0.1, 0.3, 9.6, 10.2, 10.6], "bonds_at_the_saddle": "Co–Cl 3.67 Å, Cl–Si 2.16 Å", "log10_prefactor": 12.8}, {"step": "Co(tmeda)Cl2* → Co(tmeda)Cl2(g)", "rev-vdW-DF2": [3.72, 3.72, -17.7, -11.0, -6.3], "r²SCAN+rVV10": [3.18, 3.18, -12.0, -6.3, -2.3], "optB88-vdW": [3.66, 3.66, -17.1, -10.5, -5.9], "RPBE": [1.14, 1.14, 9.7, 11.6, 13.0], "log10_prefactor": 21.7}], "SiH3Cl*": [{"step": "SiH3Cl* → SiH2Cl* + H*, with no saddle by assumption", "values": "as above"}, {"step": "SiH3Cl* → SiH2Cl* + H*", "rev-vdW-DF2": [-0.18, 0.35, 10.3, 10.8, 11.2], "r²SCAN+rVV10": [-0.25, 0.38, 9.9, 10.5, 11.0], "optB88-vdW": [-0.03, 0.37, 10.0, 10.6, 11.0], "RPBE": [-0.08, 0.35, 10.2, 10.8, 11.2], "bonds_at_the_saddle": "Si–H 2.68 Å", "log10_prefactor": 13.9}, {"step": "SiH3Cl* → SiH3* + Cl*", "rev-vdW-DF2": [-0.06, 0.4, 8.7, 9.4, 9.9], "r²SCAN+rVV10": [-0.15, 0.44, 8.2, 9.1, 9.6], "optB88-vdW": [0.04, 0.38, 8.8, 9.6, 10.0], "RPBE": [-0.04, 0.38, 8.8, 9.6, 10.1], "bonds_at_the_saddle": "Si–Cl 2.86 Å", "log10_prefactor": 12.9}, {"step": "SiH3Cl* → SiH3Cl(g)", "rev-vdW-DF2": [1.57, 1.57, 0.5, 3.3, 5.2], "r²SCAN+rVV10": [1.78, 1.78, -1.8, 1.4, 3.6], "optB88-vdW": [1.49, 1.49, 1.3, 3.9, 5.7], "RPBE": [0.74, 0.74, 9.3, 10.6, 11.4], "log10_prefactor": 17.0}], "tmeda*": [{"step": "tmeda* → CH3N(CH2)CH2CH2N(CH3)CH3* + H*", "rev-vdW-DF2": [0.27, 0.78, 5.9, 7.1, 8.0], "r²SCAN+rVV10": [0.24, 0.77, 6.0, 7.2, 8.0], "optB88-vdW": [0.31, 0.88, 4.7, 6.2, 7.2], "RPBE": [0.29, 0.87, 4.9, 6.3, 7.3], "bonds_at_the_saddle": "C–H 1.52 Å", "log10_prefactor": 13.9}, {"step": "tmeda* → tmeda(g)", "values": "as above"}]}, "the_precursor_alone": {"about": "One dose and purge of the precursor on the clean face at 400 °C, in rev-vdW-DF2's simulation.", "gases_given_off_less_taken_up_per_nm2": {"Co(tmeda)Cl2(g)": -18, "tmeda(g)": 17, "SiCl4(g)": 7.3, "H2(g)": 5.3, "HCN(g)": 1.7, "C2H4(g)": 0.33, "C2H2(g)": 0.28}, "left_on_each_nm2": {"CoCl2*": 2.9, "Cl*": 0.23, "Co*": 0.12, "CN*": 0.069}, "one_of_its_routes": "Co(tmeda)Cl2(g) → CoCl2* + tmeda(g)", "steps": [{"step": "Co(tmeda)Cl2(g) → Co(tmeda)Cl2*", "values": "as above"}, {"step": "Co(tmeda)Cl2* → CoCl2* + tmeda*", "values": "as above"}, {"step": "tmeda* → tmeda(g)", "values": "as above"}]}, "by_thermodynamics": {"about": "Each reactant's most favourable overall reaction by itself or with the film, whatever its rate, among the calculated solids and this network's gases, by rev-vdW-DF2's free energy at 300 °C.", "Co(tmeda)Cl2": {"reaction": "5 CoSi(s) + Co(tmeda)Cl2(g) → 3 Co2Si(s) + 1/2 Si3N4(s) + 2 C(s) + 1/2 SiCl4(g) + 4 CH4(g)", "electronic energy, and free energy at 200, 300 and 400 °C with each gas at 1 bar, in eV": {"rev-vdW-DF2": [-5.23, -7.78, -8.22, -8.65], "r²SCAN+rVV10": [-5.0, -7.55, -7.98, -8.42], "optB88-vdW": [-5.68, -8.23, -8.67, -9.1], "RPBE": [-5.0, -7.55, -7.98, -8.42]}, "agreement": "The functionals agree on the sign at 300 °C, where they differ by up to 0.69 eV, or 8% of its mean size."}, "SiH3Cl": {"reaction": "3/4 CoSi(s) + SiH3Cl(g) → 3/4 CoSi2(s) + 1/4 SiCl4(g) + 3/2 H2(g)", "electronic energy, and free energy at 200, 300 and 400 °C with each gas at 1 bar, in eV": {"rev-vdW-DF2": [-0.33, -0.67, -0.73, -0.79], "r²SCAN+rVV10": [-0.36, -0.69, -0.75, -0.82], "optB88-vdW": [-0.27, -0.6, -0.66, -0.72], "RPBE": [-0.12, -0.45, -0.51, -0.57]}, "agreement": "The functionals agree on the sign at 300 °C, where they differ by up to 0.24 eV, or 36% of its mean size."}}, "decomposition_in_the_gas": {"method": "Single points in Gaussian bases in our DFT code, on PBE0-D3(BJ) structures, for the single steps that a search with the learned potential OrbMol-v2 found likeliest. Saddles have transition-state theory's rates, and bonds that break without one a ceiling, from rejoining at every collision. The rates are for 10 Pa of the vapour in 100 Pa of N2, and are forward ones alone, so less is lost where the products rejoin. Surfaces, chains and routes of several steps aren't counted, and can be far faster. Against 5 measured rates of silanes' and aluminium alkyls' eliminations at high pressure, the rates were off by a mean factor of 18.1 in ωB97M-V, 19.8 in PBE0-D3(BJ) and 86.0 in r²SCAN-D4. As free-energy barriers, in ωB97M-V, 8 differences between them of over 0.2 eV (0.68 on average) were 29% off, and 100% had the right sign. So ωB97M-V missed our pass mark (tenfold, with differences under 50% off and 85% right in sign). No transition metal's rate was checked, nor the slowing at low pressure. These rates aren't in the simulation.", "Co(tmeda)Cl2": {"fastest_at_400_°C": "Co(tmeda)Cl2 → CoCl2 + tmeda", "doubts": ["Some of these results are doubtful; see the notes after them."], "log10 of a ceiling on the calculated channels' forward rate per second at 200, 300 and 400 °C": {"ωB97M-V": [-4.8, -0.8, 2.1], "PBE0-D3(BJ)": [-4.5, -0.5, 2.3], "r²SCAN-D4": [-4.4, -0.4, 2.4], "ωB97M(2)": [-6.2, -1.9, 1.1], "CCSD(T)": [-8.2, -3.5, -0.3]}, "notes_on_the_results": {"doubts": ["ωB97M-V's energy of Co(tmeda)Cl2 → CoCl2 + tmeda is 30 kJ/mol below CCSD(T)'s 259 (both electronic), so the main value is unsure."]}}, "SiH3Cl": {"fastest_at_400_°C": "SiH3Cl → SiHCl + H2", "log10 of the calculated channels' forward rate per second at 200, 300 and 400 °C": {"ωB97M-V": [-16.1, -11.2, -7.7], "PBE0-D3(BJ)": [-14.9, -10.2, -6.9], "r²SCAN-D4": [-14.4, -9.8, -6.6], "ωB97M(2)": [-17.2, -12.1, -8.5], "CCSD(T)": [-16.5, -11.5, -8.0]}}}}, "simulated_growth": {"about": "Simulated every 25 °C. Growth is the metal's atoms a nm² in the last cycle, and counts from 0.15. It's unlimited, as in chemical vapour deposition, if it's over 30 or if a dose of the precursor by itself still deposits over a quarter as much after 200 to 1,900 s of it, on the shared steps, which lack any traps or routes that this cycle's add. That deposit may then still be changing, by tenfold or more. What one reactant deposits otherwise is named at about that share, and etching is a net loss of the metal. Such rates assume an endless supply of gas. Self-limited growth needn't be saturated, since the cycle may clear the residues that stop a reactant by itself. A window is where growth is self-limited, the metal's share of the deposit is within 9 at.% of the film's, the precursor doesn't go on depositing with its residues, and no foreign solid is named. One is named only if it's favoured at the end of every dose (in unlimited growth, of the precursor's), among the elements and the incomplete set of compounds, nearly all binary, that were calculated. The face also has to hold over one atom a nm² of each of its foreign elements, even if only in whole ligands, so a solid may be favoured within a window too. Of several, the one that gains most for each of its atoms is named, though another may be more stable. All four functionals put every checked deposition from a halide, a carbonyl or RuO4 too far uphill, by about half of its enthalpy's mean size, so a lack of growth, or etching, may be false even where they agree.", "doubt": "Any metal from the precursor by itself grows at this compound face's rates, though it would soon cover the face, so such growth may be false. As the precursor lands, a ligand already lets go of much of its hold on the metal, so its binding includes that, and its first barriers aren't those of the whole molecule. Whether a search finds such a form is partly chance, and can make similar precursors' binding differ by over 2 eV. The precursor's carbon has no sink in the model's main runs, so any that stays shuts the face, and limits the growth by assumption. A lack of deposition by the precursor alone, or a window's upper end, is therefore no sign that it's stable. In the other limit, if its carbon can also become graphite with no barrier, which may be too easy, the precursor alone first goes on depositing at 525 °C in rev-vdW-DF2. Only bare C atoms and chains become graphite, so any other fragments can jam the face, and delay that by over 100 K. In rev-vdW-DF2 at 250 to 400 °C a dose converts or removes nearly all of the main solid in the one layer within reach, so with a deeper reach it might go on.", "rev-vdW-DF2": {"outcomes": {"50 to 125 °C": "no growth of CoSi", "150 to 175 °C": "self-limited growth, off the film's composition", "200 to 225 °C": "self-limited growth, off the film's composition, with solid C favoured", "250 to 375 °C": "self-limited growth, off the film's composition, with solid C favoured; a dose converts or removes nearly all of the main solid within reach, so the amounts may depend on that assumed depth", "400 to 650 °C": "unlimited growth, off the film's composition, with solid C favoured; a dose converts or removes nearly all of the main solid within reach, so the amounts may depend on that assumed depth"}, "°C": [100, 150, 200, 250, 300, 350, 400], "Co in a cycle": [0.005, 0.74, 9.0, 24, 44], "Si in a cycle": [0.01, 1.5, 18, 32, 47, 87], "Co from the precursor alone, with no sink for its carbon": [0, 0.019, 0.018, 0.01, 0, 0, 0], "Co from the precursor alone, if its residues can form solids, and its carbon graphite, with no barrier": [0, 0.018, 0.019, 0.012, 0, 0, 0], "C left in broken ligands by its first dose": [0.14, 1.1, 2.1, 2.3, 2.2, 2.4, 2.5], "at_125_°C_where_the_cycles_give_no_growth": {"left_on_each_nm2": {"CoCl2*": 3.6, "Cl*": 0.069}, "most_limiting_step": "CoCl* → Co* + Cl*, in the dose and purge of SiH3Cl. Its barrier on the bare face is 0.80 eV. Made ten times faster both ways, it raises the growth a few cycles later from 0.074 to 0.35, the most of 14 tried that pile up no residue. Over the last 20 of 200 more cycles the mean growth is 0.36 with that haste, and 0.075 without. It makes a bare adatom, which real growth may not need."}}, "r²SCAN+rVV10": {"outcomes": {"50 to 175 °C": "no growth of CoSi", "200 to 250 °C": "self-limited growth, off the film's composition", "300 to 375 °C": "self-limited growth, off the film's composition, with solid C favoured", "400 to 425 °C": "self-limited growth, off the film's composition, with solid C favoured; a dose converts or removes nearly all of the main solid within reach, so the amounts may depend on that assumed depth", "450 to 650 °C": "unlimited growth, off the film's composition, with solid C favoured; a dose converts or removes nearly all of the main solid within reach, so the amounts may depend on that assumed depth"}, "°C": [100, 150, 200, 250, 300, 350, 400], "Co in a cycle": [0, 0, 2.4], "Si in a cycle": [0, 0, 4.9], "Co from the precursor alone, with no sink for its carbon": [0, 0, 0.0057, 0.02, 0.025, 0, 0.0061], "Co from the precursor alone, if its residues can form solids, and its carbon graphite, with no barrier": [0, 0, 0.0057, 0.02, 0.025, 0, 0.0076], "C left in broken ligands by its first dose": [0.54, 1.1, 1.3, 1.8, 2.5, 3.3], "at_175_°C_where_the_cycles_give_no_growth": {"left_on_each_nm2": {"CoCl2*": 3.6, "C2*": 0.2}, "most_limiting_step": "CoCl* → Co* + Cl*, in the dose and purge of SiH3Cl. Its barrier on the bare face is 0.92 eV. Made ten times faster both ways, it raises the growth a few cycles later from 0.018 to 0.092, the most of 14 tried that pile up no residue. Over the last 20 of 200 more cycles the mean growth is 0.093 with that haste, and 0.018 without. It makes a bare adatom, which real growth may not need."}}, "optB88-vdW": {"outcomes": {"50 to 100 °C": "no growth of CoSi", "125 to 200 °C": "self-limited growth, off the film's composition", "225 °C": "self-limited growth, off the film's composition, with solid C favoured", "250 to 350 °C": "self-limited growth, off the film's composition, with solid C favoured; a dose converts or removes nearly all of the main solid within reach, so the amounts may depend on that assumed depth", "375 to 650 °C": "unlimited growth, off the film's composition, with solid C favoured; a dose converts or removes nearly all of the main solid within reach, so the amounts may depend on that assumed depth"}, "°C": [100, 150, 200, 250, 300, 350, 400], "Co in a cycle": [0.015, 3.3, 9.7, 22, 28, 43], "Si in a cycle": [0.031, 6.5, 19, 32, 43, 56, 87], "Co from the precursor alone, with no sink for its carbon": [0, 0, 0.011, 0.011, 0, 0, 0], "Co from the precursor alone, if its residues can form solids, and its carbon graphite, with no barrier": [0, 0, 0.01, 0.0098, 0, 0, 0], "still_changing_in_the_last_cycle": "150 °C", "C left in broken ligands by its first dose": [0.0058, 0.12, 1.7, 1.9, 1.8, 1.6], "at_100_°C_where_the_cycles_give_no_growth": {"left_on_each_nm2": {"CoCl2*": 3.7}, "most_limiting_step": "CoCl* → Co* + Cl*, in the dose and purge of SiH3Cl. Its barrier on the bare face is 0.79 eV. Made ten times faster both ways, it raises the growth a few cycles later from 0.015 to 0.081, the most of 16 tried that pile up no residue. Over the last 20 of 200 more cycles the mean growth is 0.081 with that haste, and 0.015 without. It makes a bare adatom, which real growth may not need."}}, "RPBE": {"outcomes": {"50 to 125 °C": "self-limited growth, off the film's composition", "150 to 650 °C": "self-limited growth, off the film's composition; a dose converts or removes nearly all of the main solid within reach, so the amounts may depend on that assumed depth"}, "°C": [100, 150, 200, 250, 300, 350, 400], "Co in a cycle": [7.2, 14, 14, 13, 17], "Si in a cycle": [14, 28, 27, 24, 25, 32, 34], "Co from the precursor alone, with no sink for its carbon": [0, 0, 0, 0, 0.01, 0, 0], "Co from the precursor alone, if its residues can form solids, and its carbon graphite, with no barrier": [0, 0, 0, 0, 0.01, 0, 0], "C left in broken ligands by its first dose": [0, 0, 0, 0, 0, 0, 0]}, "rev-vdW-DF2, if every adsorbate crowds every other": {"50 to 200 °C": "no growth of CoSi", "225 °C": "no growth of CoSi, with solid C favoured", "250 to 500 °C": "no growth of CoSi", "525 to 650 °C": "no growth of CoSi; the precursor by itself deposits more if its residues can form Co3C (which is unstable to its elements at 300 °C, and so stands for an impure film)"}, "rev-vdW-DF2, if a metal atom can join or leave the film with one halogen, as at a kink": {"50 °C": "no growth of CoSi", "75 to 125 °C": "self-limited growth, off the film's composition", "150 °C": "self-limited growth, off the film's composition, with solid C favoured", "175 to 375 °C": "self-limited growth, off the film's composition, with solid C favoured; a dose converts or removes nearly all of the main solid within reach, so the amounts may depend on that assumed depth", "400 to 650 °C": "unlimited growth, off the film's composition, with solid C favoured; a dose converts or removes nearly all of the main solid within reach, so the amounts may depend on that assumed depth"}}, "one_simulated_cycle": {"about": "Cycle 100 of rev-vdW-DF2's simulation at 275 °C, on each nm². Only the largest amounts are given.", "doses": [{"dose": "Co(tmeda)Cl2", "gases_given_off_less_taken_up": {"Co(tmeda)Cl2(g)": -15, "tmeda(g)": 15, "SiCl2(g)": 3.3, "SiHCl3(g)": 2.8, "H2(g)": 1.1, "C2H2(g)": 0.67}, "left_after_its_purge": {"SiCl3*": 3.3, "CoCl2*": 2.2, "C2*": 1.1, "Cl*": 0.77, "CHNC*": 0.27, "CN*": 0.25}, "change_in_solids": {"CoSi(s)": 15, "CoSi2(s)": -5.0, "Co2Si(s)": 1.3}}, {"dose": "SiH3Cl", "gases_given_off_less_taken_up": {"H2(g)": 100, "SiH3Cl(g)": -72, "SiCl2(g)": 20, "SiHCl3(g)": 15, "HCN(g)": 0.55, "C2H4(g)": 0.074, "SiH2Cl2(g)": 0.065}, "left_after_its_purge": {"Si*": 16, "Cl*": 0.27}, "change_in_solids": {"CoSi2(s)": 20, "CoSi(s)": -15, "Co2Si(s)": -1.3}}]}, "simulated_window_up_to_400_°C": {"rev-vdW-DF2": "none", "r²SCAN+rVV10": "none", "optB88-vdW": "none", "RPBE": "none", "agreement": "No functional has one.", "rev-vdW-DF2, if every adsorbate crowds every other": "none", "rev-vdW-DF2, if a metal atom can join or leave the film with one halogen, as at a kink": "none", "self-limited growth, without the window's other conditions": {"rev-vdW-DF2": "150 to 375 °C", "r²SCAN+rVV10": "200 to 400 °C", "optB88-vdW": "125 to 350 °C", "RPBE": "50 to 400 °C"}}}